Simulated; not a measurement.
{"formula": "Ti3Nb3B4", "space_group": "Amm2", "property": "magnetic moments under pressure", "method": {"name": "r²SCAN, from cells of slightly less and more volume with the shape and atoms relaxed, at 0 K", "program": "dft", "known_error": "In our tests of r²SCAN on three strongly magnetic metals, the net moment's fall with pressure was within 12% of the measured one in two of them, but three times too small in YFe₂, and in 29 crystals whose d ln m/d ln V was 1 or more, another meta-GGA found no magnetic order in half, and typically differed by a factor of two in the rest."}, "caution": "The crystal's structure or ground state is in some doubt; see the notes after the results.", "structure": {"cell": {"a": 3.259, "b": 8.621, "c": 8.65}, "sites": [["Ti", "2a", 0, 0, 0], ["Ti", "4e", 0.5, 0.2506, 0.0731], ["Nb", "2a", 0, 0, 0.6438], ["Nb", "4d", 0, 0.1801, 0.3226], ["B", "2b", 0.5, 0, 0.2163], ["B", "2b", 0.5, 0, 0.428], ["B", "4e", 0.5, 0.1041, 0.8233]], "relaxed_in": "r²SCAN", "starting_structure": "a calculated one from the Alexandria database"}, "values": {"log_moment_slope_with_log_volume": null, "hydrostatic_bulk_modulus_GPa": 212}, "ground_state": {"method": "r²SCAN", "program": "dft", "energy_above_hull_meV_per_atom": 25, "magnetic_order": "ferromagnetic", "kind_of_order_is_decided_in_this_method": false}, "notes_on_the_results": {"notes": ["With 2% less and more volume (steps of 0.02 in ln V), and the shape and atoms relaxed, in the same magnetic order, the pressure changes by +4.42 and −4.08 GPa, which is a bulk modulus of 212 GPa. Each 1% of volume changes a by 0.36%, b by 0.30% and c by 0.34%.", "The moments are lost when squeezed, so no slope is given. From the squeezed cell to the stretched one, the integral of the spin density's size is 0.021, 0.059 and 0.083 μB per atom.", "The remaining notes are on the crystal's structure and ground state.", "The magnetic order is undecided, since the lowest states are too close to rank with confidence. DFT often gives a metal weak moments that the real one lacks, so this one's may not be real."]}, "run_times": {"this_property": ["r²SCAN relaxation in a fixed cell, 7 runs (10 atoms, 704 k-points, spin-polarised): from 39 s (2 steps) to 72 s (3 steps) on 16 vCPUs (Intel Xeon), summing to 6.2 min."]}}